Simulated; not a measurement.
{"formula": "Rb3La3PaSe8", "space_group": "R-3m", "property": "electric field gradients and quadrupole couplings", "method": {"name": "r²SCAN+rVV10", "program": "dft", "known_error": "In our tests on 74 crystals, none a known magnet or with a U, 83 quadrupole couplings lay typically 10% from the measured ones, but small ones can be far off, and in four salts with nearly degenerate d orbitals Fe's Mössbauer splittings were mostly 1.6 to 3 times too large."}, "notes": ["The gradients are for atoms at rest. Vzz is the tensor's principal value of largest size. A coupling is the size of eQVzz/h, for the isotope's tabulated quadrupole moment Q (Stone, IAEA, INDC(NDS)-0833, 2021). A site's number counts its element's sites in the structure's order.", "Spin–orbit coupling is left out, which can move the gradients at and beside Pa. In our tests it moved some heavy elements' by next to nothing, and Bi's in Bi₂Se₃ by over half.", "The gradients are those of the magnetic state, whose order, uneven filling of the orbitals or slight distortion can give a site a gradient or an asymmetry that the structure's symmetry forbids. Where it makes a site's atoms differ, the largest is given. An NQR line leaves out the hyperfine field of that order, which would split it.", "The remaining notes are on the crystal's structure and ground state.", "Few compounds of Pa have been made, so a missing competing phase is likelier than usual.", "A partly filled 5f shell has several states in r²SCAN, and a calculation can end in one that is up to 0.1 eV per atom above the lowest, with another gap and another ranking of the magnetic orders.", "r²SCAN puts the filled 5f levels of protactinium too high and the empty ones too low, so the real gap may be much wider than r²SCAN's.", "With spin–orbit coupling a gap in r²SCAN+rVV10 is usually too narrow, so it needn't be nearer the real one than the gap without.", "r²SCAN+rVV10 can choose the wrong magnetic order, or give one to a crystal that really has none."], "caution": "The crystal's structure or ground state is in some doubt; see the notes after the results.", "structure": {"cell": {"a": 8.769, "c": 23.9}, "sites": [["Rb", "9d", 0.5, 0, 0.5], ["La", "9e", 0.5, 0, 0], ["Pa", "3a", 0, 0, 0], ["Se", "6c", 0, 0, 0.2653], ["Se", "18h", 0.1596, 0.8404, 0.0655]], "relaxed_in": "r²SCAN+rVV10", "starting_structure": "a calculated one from the Alexandria database"}, "values": {"sites": {"Rb": {"Vzz_1e21_V_per_m2": -3.88, "asymmetry": 0.19, "isotope": "87Rb", "quadrupole_coupling_size_MHz": 12.5, "highest_NQR_line_MHz": 6.29}, "La": {"Vzz_1e21_V_per_m2": 5.73, "asymmetry": 0.23, "Vzz_axis": "at 73° to its shortest bond (to Se)", "isotope": "139La", "quadrupole_coupling_size_MHz": 28.5, "highest_NQR_line_MHz": 6.08}, "Pa": {"Vzz_1e21_V_per_m2": null}, "Se1": {"Vzz_1e21_V_per_m2": 1.83, "asymmetry": 0.0}, "Se2": {"Vzz_1e21_V_per_m2": 1.01, "asymmetry": 0.1}}}, "ground_state": {"method": "r²SCAN+rVV10", "program": "dft", "energy_above_hull_meV_per_atom": 22, "magnetic_order": "antiferromagnetic", "kind_of_order_is_decided_in_this_method": false}, "notes_on_the_results": {"notes": ["In 10²¹ V/m², Vzz comes out as +9.98 (asymmetry 0.00) at Pa. That isn't given as a value, since the f shell may be partly filled, and this calculation can't be relied on for which of its orbitals are filled.", "The remaining notes are on the crystal's structure and ground state.", "The ground state's moments on protactinium are the spins alone, without the orbital moments that spin–orbit coupling brings. The real moments on protactinium, and their order, may be quite different, or they may vanish.", "The magnetic order is undecided, since the lowest states are too close to rank with confidence. The spins lie 8.8 Å or more apart and hardly couple, so they would be paramagnetic at all but the lowest temperatures.", "The ground state's band edges weren't searched for again with spin–orbit coupling, so its gap with that may be too wide."]}, "run_times": {"this_property": ["r²SCAN+rVV10 single point with electric field gradients (30 atoms, 54 k-points, spin-polarised): 92 s on 16 vCPUs (AMD EPYC)."]}}